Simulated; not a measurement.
{"formula": "Li4MnV3(PO4)4", "space_group": "Pm", "property": "relaxed structure and formation energy", "method": {"name": "r²SCAN+U (U = 1.7 eV on Mn and 1 eV on V)", "program": "dft", "known_error": "On oxides and halides with a U in our tests, it missed measured formation enthalpies by 0.03 eV per atom and volumes by 1% on average. Its competing phases and elements may have used any of our builds. Put on one zero, their energies agreed within 0.13 meV per atom in nine of ten, but about one magnetic run in fifty ended in another state."}, "notes": ["A learned potential took the relaxation's first steps, and DFT finished it. No distortion of lower symmetry was looked for, except any that an order of spins or orbitals brings, so the crystal may be unstable against one.", "The hull is built from a list of measured and predicted phases of these elements, in the same method. Most of those were relaxed by a learned potential and then loosely by DFT, which in a few left the potential's cell as it was.", "The energies of the metals with a U, and of O₂, F₂ and Cl₂, each have a shift that is fitted to measured formation enthalpies.", "A label such as Li1 counts that element's sites, in the structure's order.", "The formation energy is relative to bcc Li, Mn's fitted energy, V's fitted energy, black P (measured enthalpies usually start from red P or else from white P, which lies higher) and O₂'s fitted energy.", "Our list of phases has no other structure of this formula, so none was compared.", "The relaxed crystal is itself among the listed phases, one from the Materials Project.", "In our tests on oxides, the gap in r²SCAN with a U missed measured ones by 0.5 eV on average, and was about as often too wide as too narrow.", "r²SCAN+U can choose the wrong magnetic order, or give one to a crystal that really has none."], "caution": "Some of these results are doubtful; see the notes after them.", "structure": {"cell": {"a": 4.706, "b": 6.037, "c": 10.368, "beta": 89.97}, "sites": [["Li", "2c", 0, 0.2487, 0], ["Li", "2c", 0.5006, 0.2518, 0.498], ["Mn", "1a", 0.9748, 0, 0.7221], ["V", "1a", 0.5232, 0, 0.2255], ["V", "1b", 0.0216, 0.5, 0.2733], ["V", "1b", 0.4799, 0.5, 0.7758], ["P", "1a", 0.0921, 0, 0.4079], ["P", "1a", 0.4116, 0, 0.9124], ["P", "1b", 0.5906, 0.5, 0.0907], ["P", "1b", 0.9117, 0.5, 0.5906], ["O", "1a", 0.2132, 0, 0.5458], ["O", "1a", 0.2892, 0, 0.0503], ["O", "1a", 0.7352, 0, 0.9074], ["O", "1a", 0.7684, 0, 0.4043], ["O", "1b", 0.2352, 0.5, 0.596], ["O", "1b", 0.2672, 0.5, 0.0958], ["O", "1b", 0.7111, 0.5, 0.9526], ["O", "1b", 0.7925, 0.5, 0.4524], ["O", "2c", 0.2285, 0.2035, 0.3386], ["O", "2c", 0.2772, 0.2033, 0.8427], ["O", "2c", 0.7281, 0.2971, 0.1606], ["O", "2c", 0.7741, 0.2978, 0.6607]], "relaxed_in": "r²SCAN+U (U = 1.7 eV on Mn and 1 eV on V)", "before_relaxation": {"source": "a calculated one from the Materials Project", "space_group": "Pm", "cell": {"a": 4.779, "b": 6.15, "c": 10.542, "beta": 90.01}, "sites": [["Li", "2c", 0, 0.2492, 0], ["Li", "2c", 0.4994, 0.2511, 0.4994], ["Mn", "1a", 0.9777, 0, 0.7205], ["V", "1a", 0.5179, 0, 0.2241], ["V", "1b", 0.017, 0.5, 0.2757], ["V", "1b", 0.4823, 0.5, 0.7775], ["P", "1a", 0.0861, 0, 0.4061], ["P", "1a", 0.4148, 0, 0.909], ["P", "1b", 0.5853, 0.5, 0.0936], ["P", "1b", 0.9146, 0.5, 0.5932], ["O", "1a", 0.208, 0, 0.5429], ["O", "1a", 0.2921, 0, 0.0456], ["O", "1a", 0.7371, 0, 0.9048], ["O", "1a", 0.764, 0, 0.4036], ["O", "1b", 0.2367, 0.5, 0.5973], ["O", "1b", 0.2634, 0.5, 0.0974], ["O", "1b", 0.7065, 0.5, 0.9569], ["O", "1b", 0.7942, 0.5, 0.4565], ["O", "2c", 0.2207, 0.2013, 0.3369], ["O", "2c", 0.2814, 0.2009, 0.8392], ["O", "2c", 0.7207, 0.2991, 0.1633], ["O", "2c", 0.7795, 0.2994, 0.6632]]}}, "values": {"formation_energy_eV_per_atom": -2.536, "energy_above_hull_meV_per_atom": 10, "band_gap_eV": 3.0, "gap_is_direct": false, "least_direct_gap_eV": 3.09, "density_g_per_cm3": 3.47, "volume_Å3_per_atom": 10.52, "magnetic_order": "ferrimagnetic", "kind_of_order_is_decided_in_this_method": false, "net_moment_μB_per_formula_unit": 2.0, "dimensions_of_bonding": 3, "is_polar": true, "nearest_neighbours_Å": {"P–O": 1.52, "Li–O": 2.09, "V–O": 2.12, "Mn–O": 2.13}, "neighbours": {"Li1 and Li2": "6 O at 2.09 to 2.21 Å [LiO₆ octahedron, angles 72 to 109°]", "Mn": "6 O at 2.13 to 2.26 Å [MnO₆ octahedron, angles 66 to 115°]", "V1, V2 and V3": "6 O at 2.12 to 2.20 Å [VO₆ octahedron, angles 67 to 114°]", "P1, P2, P3 and P4": "4 O at 1.52 to 1.56 Å", "O1 and O3": "1 P at 1.52 to 1.54 Å, 2 Li at 2.09 to 2.18 Å and 1 Mn at 2.14 to 2.23 Å", "O2, O4, O5, O6, O7 and O8": "1 P at 1.52 to 1.54 Å, 2 Li at 2.09 to 2.21 Å and 1 V at 2.12 to 2.19 Å", "O9 and O11": "1 P at 1.56 Å, 1 Li at 2.11 to 2.12 Å and 2 V at 2.14 to 2.19 Å", "O10 and O12": "1 P at 1.56 Å, 1 Li at 2.11 to 2.14 Å, 1 V at 2.14 to 2.20 Å and 1 Mn at 2.13 to 2.26 Å"}, "shortest_distances_of_other_pairs_Å": {"Li–Li": 3.0, "Li–V": 3.21, "Li–Mn": 3.25, "Mn–V": 3.85, "V–V": 3.85}, "lowest_mixture_of_other_formulas": [{"formula": "LiVPO4", "space_group": "Cmcm", "share_of_atoms": 0.75, "formation_energy_eV_per_atom": -2.549, "structure_is_from": "the Materials Project"}, {"formula": "LiMnPO4", "space_group": "Pnma", "share_of_atoms": 0.25, "formation_energy_eV_per_atom": -2.533, "structure_is_from": "the Materials Project"}], "energy_above_that_mixture_meV_per_atom": 10}, "notes_on_the_results": {"notes": ["Through its 6 O, Li1 shares edges with 2 Li, 1 Mn, 1 V and 2 P, and corners with 4 V and 2 P. Through its 6 O, Li2 shares edges with 2 Li, 2 V and 2 P, and corners with 2 Mn, 2 V and 2 P. Through its 6 O, Mn shares edges with 2 Li and 1 P, and corners with 4 Li, 4 V and 4 P. Through their 6 O, V1 and V2 each share edges with 2 Li and 1 P, and corners with 4 Li, 4 V (V–O–V 126°) and 4 P. Through its 6 O, V3 shares edges with 2 Li and 1 P, and corners with 4 Li, 4 Mn and 4 P. Through its 4 O, each P shares edges with 2 Li, 0 to 1 Mn and 0 to 1 V, and corners with 2 Li, 0 to 2 Mn and 2 to 4 V.", "The magnetic order is undecided, since the lowest states are too close to rank with confidence.", "Occupations of the d shells' natural orbitals, out of 1 for each spin, with U = 1.7 eV on Mn and 1 eV on V: Mn, majority 1.00 × 3, 0.99 × 2 and minority 0.08 × 2, 0.03, 0.02 × 2; V1, majority 0.99 × 3, 0.13, 0.12 and minority 0.11, 0.10, 0.04, 0.03 × 2; V2, majority 0.99 × 3, 0.12 × 2 and minority 0.11 × 2, 0.04, 0.03 × 2; V3, majority 0.99 × 3, 0.12 × 2 and minority 0.11, 0.10, 0.04, 0.03 × 2.", "The band gap is indirect, from the zone-boundary point k = (0.5, 0.5, 0.5) to Γ. Both edges of the gap belong to the majority spin. The least direct gap within one spin lies at Γ. Here k is in the reciprocal axes of the conventional cell."]}, "run_times": {"relaxation_and_ground_state": ["The learned potential PET-OMat, first guess at the structure, which DFT may not use (28 atoms): 11 s on 4 vCPUs (AMD EPYC).", "r²SCAN+U single point, 31 runs (spin-polarised): from 7 s (56 atoms, 12 k-points, light settings) to 55 s (56 atoms, 60 k-points) on 16 vCPUs, summing to 10 min.", "r²SCAN+U single point, 12 runs (28 atoms, spin-polarised, light settings): from 18 s (24 k-points) to 36 s (30 k-points) on 4 vCPUs, summing to 5.0 min.", "r²SCAN+U relaxation (28 atoms, 36 k-points, spin-polarised, 6 steps): 24 s on 16 vCPUs (AMD EPYC).", "r²SCAN+U single point with band energies, 2 runs (28 atoms, 120 k-points, spin-polarised): 37 s (bands at 20 k-points) and 2.4 min (bands at 93 k-points) on 16 vCPUs.", "Together these used 4.0 vCPU-hours."]}}